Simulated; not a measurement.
{"material": "NiZn on 3C-SiC(001)", "family": "contacts to silicon carbide", "design": {"semiconductor": "3C-SiC", "face": "(001)", "contact": "NiZn"}, "name": "NiZn on 3C-SiC(001)", "semiconductor": "3C-SiC", "semiconductor_face": "(001)", "contact": "NiZn", "contact_structure": "relaxed from COD 1538139", "contact_space_group": "P4/mmm", "spin": "none, so any magnetic order is left out", "terminating_element": null, "segregated_element": null, "method": "Periodic cells of alternating semiconductor and contact, each with two interfaces and its own orientation of the contact, which takes the strain. The learned potential PET-MAD chose each cell's endings and arrangement. Our DFT code then relaxed all but the semiconductor's middle in r²SCAN (PAW, 480 eV). A barrier joins r²SCAN's Fermi level to the bulk's HSE06 band edges through the electrostatic potential in that middle, with spin–orbit coupling in the valence edge. It and the interface energy are means of the cell's two interfaces. The interface energy is against the bulk semiconductor and the strained contact, whose strain energy is the learned potential's, at the chemical potentials given, which are in the middle of any range that is left free, and against the pure element for any added atoms. That with no reservoir has each cell at the potentials that favour it least, of those that the two crystals allow. A relaxation has settled once its forces are under 0.12 eV/Å and the next step promises under 0.03 eV, or once they are under 0.35 eV/Å and two steps have gained under 0.03 eV.", "check_against_measurements": {"summary": "This method failed its comparison with measurements on such contacts. Against 8 published barriers of cleanly laid or reacted contacts on bare 6H-SiC, it was 0.39 eV off (root mean square), and 0.18 eV too high on average. Seven more, on oxygen-covered 3C-SiC, were 0.71 eV too low. Over all 15, the difference between two contacts was 0.51 eV off, which is worse than the 0.41 eV of predicting none, and had the right sign in only 12 of 23 pairs that differ by 0.2 eV or more. Most compounds, and interface energies, are unchecked. The calculated gaps are 0.11 to 0.14 eV under the measured ones in Hara's thesis (Kyoto University). So these values are this method's, and aren't known to be a real contact's.", "properties": {}}, "notes": ["every interface is clean and at 0 K; the search lets the outer 3 to 4 Å of each crystal mix, which for a reactive metal can take up most or all of the contact, as that may be only 11 Å thick", "the search is short and can miss the lowest arrangement, and the barriers have no image lowering or band bending", "the k-mesh is shifted to leave out the zone's centre, so states at a band's very edge aren't sampled; a negative barrier means that the Fermi level lies in the band, and its size is rough", "VASP supplied the band edges' small steps from the k-mesh to the true extrema, and the spin–orbit shift"], "electron_barrier_eV": 0.56, "hole_barrier_eV": 1.66, "hse06_band_gap_eV": 2.22, "interface_energy_J_per_m2": 1.78, "interface_energy_with_no_reservoir_J_per_m2": 2.23, "values_are": "means over the cells", "cells_without_a_result": 0, "barrier_standard_error_eV": 0.19, "barrier_standard_error_is": "from the 0.27 eV by which such a contact's cells usually scatter", "chemical_potentials_against_the_elements_eV": {"Si": -0.36, "C": -0.36, "Ni": -0.25, "Zn": -0.25}, "cells": [{"contact_face": "(101)", "contact_strains_percent": [2.4, -1.1], "area_angstrom2": 56.9, "formula": "C54Ni36Si60Zn35", "electron_barrier_eV": 0.41, "hole_barrier_eV": 1.81, "interface_energy_J_per_m2": 1.7, "rough_electron_barriers_at_the_semiconductors_upper_and_lower_faces_from_the_field_in_its_middle_eV": [0.48, 0.34], "k_mesh": [4, 4, 1], "largest_force_eV_per_angstrom": 0.061, "relaxation_settled": true, "thickest_mixed_layer_angstrom": 0.0, "contact_atoms": 71, "contact_atoms_over_3.6_angstrom_from_the_semiconductors": 50, "structure_from_the_learned_potential": {"lattice_angstrom": [[3.079, 6.157, 0.0], [-6.157, 6.157, 0.0], [1.137, -1.994, 36.064]], "species": ["Ni", "Ni", "Zn", "Ni", "Ni", "Ni", "Zn", "Zn", "Zn", "Zn", "Zn", "Zn", "Ni", "Zn", "Ni", "Zn", "Zn", "Ni", "Ni", "Ni", "Ni", "Si", "Si", "Si", "Si", "Si", "Si", "C", "C", "C", "C", "C", "C", "Si", "Si", "Si", "Si", "Si", "Si", "C", "C", "C", "C", "C", "C", "Si", "Si", "Si", "Si", "Si", "Si", "C", "C", "C", "C", "C", "C", "Si", "Si", "Si", "Si", "Si", "Si", "C", "C", "C", "C", "C", "C", "Si", "Si", "Si", "Si", "Si", "Si", "C", "C", "C", "C", "C", "C", "Si", "Si", "Si", "Si", "Si", "Si", "C", "C", "C", "C", "C", "C", "Si", "Si", "Si", "Si", "Si", "Si", "C", "C", "C", "C", "C", "C", "Si", "Si", "Si", "Si", "Si", "Si", "C", "C", "C", "C", "C", "C", "Si", "Si", "Si", "Si", "Si", "Si", "C", "C", "C", "C", "C", "C", "Si", "Si", "Si", "Si", "Si", "Si", "Ni", "Ni", "Zn", "Zn", "Ni", "Ni", "Zn", "Zn", "Ni", "Zn", "Ni", "Zn", "Ni", "Zn", "Zn", "Zn", "Ni", "Ni", "Zn", "Ni", "Ni", "Zn", "Ni", "Zn", "Ni", "Zn", "Ni", "Zn", "Ni", "Zn", "Ni", "Zn", "Ni", "Zn", "Ni", "Zn", "Ni", "Zn", "Ni", "Zn", "Ni", "Zn", "Ni", "Zn", "Ni", "Zn", "Ni", "Zn", "Ni", "Zn"], "cartesian_positions_angstrom": [[-2.873, 8.282, -14.67], [-0.337, 9.544, -14.629], [-3.114, 5.842, -14.568], [-5.29, 7.012, -14.584], [1.42, 5.78, -14.568], [-0.97, 4.593, -14.557], [-0.67, 7.084, -14.512], [-2.577, 10.727, -14.489], [-1.299, 2.103, -14.358], [1.148, 3.316, -14.308], [-1.62, 8.861, -12.706], [-3.933, 7.61, -12.583], [-4.279, 5.108, -12.561], [2.684, 6.339, -12.578], [-1.802, 6.294, -12.517], [-2.209, 3.836, -12.523], [0.296, 5.032, -12.47], [0.389, 7.583, -12.191], [-3.58, 10.208, -12.101], [-0.034, 2.406, -12.051], [-3.136, 6.168, -10.603], [-1.828, 10.717, -10.495], [-1.26, 7.641, -10.482], [-1.474, 1.59, -10.355], [-1.192, 4.621, -10.344], [-4.854, 7.784, -10.337], [1.395, 4.6, -10.276], [-1.534, 9.21, -9.368], [-4.701, 6.138, -9.315], [-1.498, 6.17, -9.268], [1.553, 6.187, -9.247], [-1.522, 3.108, -9.236], [1.525, 3.072, -9.18], [-3.089, 3.105, -8.216], [-3.054, 9.212, -8.196], [-3.09, 6.155, -8.177], [3.067, 6.15, -8.159], [0.019, 6.183, -8.154], [-0.009, 3.083, -8.112], [-3.09, 4.624, -7.102], [-3.078, 7.688, -7.097], [-3.063, 10.758, -7.094], [-0.007, 7.727, -7.094], [-0.0, 4.64, -7.065], [-0.003, 1.527, -7.061], [-1.538, 7.699, -5.994], [-1.545, 4.628, -5.99], [-1.54, 10.774, -5.99], [1.548, 4.617, -5.989], [-4.616, 7.693, -5.987], [1.531, 7.701, -5.985], [-1.542, 3.086, -4.904], [-1.542, 6.163, -4.903], [-1.54, 9.235, -4.904], [-4.615, 6.155, -4.902], [1.542, 3.077, -4.903], [1.539, 6.158, -4.902], [3.079, 6.157, -3.81], [0.0, 3.079, -3.81], [0.0, 6.157, -3.81], [0.0, 9.236, -3.81], [-3.079, 6.157, -3.81], [-3.079, 9.236, -3.81], [0.0, 1.539, -2.721], [0.0, 4.618, -2.721], [0.0, 7.696, -2.721], [-3.079, 4.618, -2.721], [-3.079, 7.696, -2.721], [-3.079, 10.775, -2.721], [-1.539, 10.775, -1.633], [-4.618, 7.696, -1.633], [1.539, 4.618, -1.633], [1.539, 7.696, -1.633], [-1.539, 4.618, -1.633], [-1.539, 7.696, -1.633], [-4.618, 6.157, -0.544], [1.539, 3.079, -0.544], [1.539, 6.157, -0.544], [-1.539, 3.079, -0.544], [-1.539, 6.157, -0.544], [-1.539, 9.236, -0.544], [0.0, 9.236, 0.544], [-3.079, 6.157, 0.544], [-3.079, 9.236, 0.544], [3.079, 6.157, 0.544], [0.0, 3.079, 0.544], [0.0, 6.157, 0.544], [-3.079, 4.618, 1.633], [-3.079, 7.696, 1.633], [-3.079, 10.775, 1.633], [0.0, 1.539, 1.633], [0.0, 4.618, 1.633], [0.0, 7.696, 1.633], [1.539, 7.696, 2.721], [-1.539, 4.618, 2.721], [-1.539, 7.696, 2.721], [-1.539, 10.775, 2.721], [-4.618, 7.696, 2.721], [1.539, 4.618, 2.721], [-1.539, 3.079, 3.81], [-1.539, 6.157, 3.81], [-1.539, 9.236, 3.81], [-4.618, 6.157, 3.81], [1.539, 3.079, 3.81], [1.539, 6.157, 3.81], [3.078, 6.162, 4.894], [0.0, 3.077, 4.9], [0.0, 6.157, 4.898], [-0.002, 9.232, 4.901], [-3.077, 6.151, 4.894], [-3.076, 9.233, 4.894], [-3.079, 10.78, 5.977], [-3.066, 7.685, 5.983], [0.01, 4.62, 5.994], [-0.01, 7.691, 6.001], [-3.081, 4.614, 5.997], [-0.006, 1.539, 6.002], [-4.599, 7.693, 7.062], [-1.556, 10.778, 7.073], [-1.53, 4.612, 7.074], [1.558, 4.636, 7.075], [1.52, 7.692, 7.093], [-1.544, 7.668, 7.095], [-4.582, 9.242, 8.125], [-1.575, 9.216, 8.158], [-4.619, 6.166, 8.16], [-1.554, 3.079, 8.178], [-1.52, 6.128, 8.201], [1.537, 6.16, 8.202], [0.034, 3.038, 9.218], [-3.12, 3.298, 9.227], [-3.084, 5.845, 9.242], [0.013, 0.306, 9.247], [-3.095, 9.25, 9.262], [0.009, 5.984, 9.353], [0.29, 1.742, 11.028], [-3.569, 4.487, 11.078], [0.758, 4.288, 11.316], [-1.039, 8.167, 11.313], [0.962, 6.803, 11.286], [-1.322, 5.723, 11.321], [-3.531, 6.94, 11.347], [-2.886, 11.612, 11.384], [-3.214, 9.29, 11.406], [-1.64, 3.101, 11.46], [-4.665, 6.076, 13.359], [-0.674, 1.104, 13.308], [-2.188, 7.353, 13.375], [-1.84, 9.804, 13.336], [-2.511, 4.851, 13.346], [-4.424, 8.489, 13.338], [2.073, 4.783, 13.393], [-0.369, 3.598, 13.448], [-0.05, 6.047, 13.395], [0.253, 8.512, 13.451], [-3.624, 3.963, 15.417], [-0.859, 7.646, 15.441], [0.675, 1.499, 15.404], [-2.694, 11.352, 15.399], [-1.17, 5.19, 15.421], [-1.466, 2.724, 15.437], [-3.01, 8.896, 15.389], [-3.318, 6.432, 15.402], [1.322, 6.432, 15.41], [1.004, 3.962, 15.436], [-4.425, 5.524, 17.438], [-1.658, 9.215, 17.472], [-0.097, 3.092, 17.437], [-0.39, 0.621, 17.481], [-1.959, 6.756, 17.444], [-2.265, 4.303, 17.458], [-3.786, 10.47, 17.442], [-4.112, 7.994, 17.474], [0.524, 8.007, 17.445], [0.228, 5.555, 17.454], [-5.207, 7.126, 19.602], [-2.457, 10.822, 19.491], [-0.889, 4.706, 19.47], [-1.18, 2.242, 19.455], [-2.781, 8.334, 19.558], [-3.092, 5.898, 19.446], [1.589, 5.924, 19.533], [1.245, 3.457, 19.462], [-3.369, 3.429, 19.507], [-0.588, 7.16, 19.446]]}, "structure_relaxed_in_r2scan": {"lattice_angstrom": [[3.079, 6.157, 0.0], [-6.157, 6.157, 0.0], [1.13, -1.971, 36.085]], "species": ["Ni", "Ni", "Zn", "Ni", "Ni", "Ni", "Zn", "Zn", "Zn", "Zn", "Zn", "Zn", "Ni", "Zn", "Ni", "Zn", "Zn", "Ni", "Ni", "Ni", "Ni", "Si", "Si", "Si", "Si", "Si", "Si", "C", "C", "C", "C", "C", "C", "Si", "Si", "Si", "Si", "Si", "Si", "C", "C", "C", "C", "C", "C", "Si", "Si", "Si", "Si", "Si", "Si", "C", "C", "C", "C", "C", "C", "Si", "Si", "Si", "Si", "Si", "Si", "C", "C", "C", "C", "C", "C", "Si", "Si", "Si", "Si", "Si", "Si", "C", "C", "C", "C", "C", "C", "Si", "Si", "Si", "Si", "Si", "Si", "C", "C", "C", "C", "C", "C", "Si", "Si", "Si", "Si", "Si", "Si", "C", "C", "C", "C", "C", "C", "Si", "Si", "Si", "Si", "Si", "Si", "C", "C", "C", "C", "C", "C", "Si", "Si", "Si", "Si", "Si", "Si", "C", "C", "C", "C", "C", "C", "Si", "Si", "Si", "Si", "Si", "Si", "Ni", "Ni", "Zn", "Zn", "Ni", "Ni", "Zn", "Zn", "Ni", "Zn", "Ni", "Zn", "Ni", "Zn", "Zn", "Zn", "Ni", "Ni", "Zn", "Ni", "Ni", "Zn", "Ni", "Zn", "Ni", "Zn", "Ni", "Zn", "Ni", "Zn", "Ni", "Zn", "Ni", "Zn", "Ni", "Zn", "Ni", "Zn", "Ni", "Zn", "Ni", "Zn", "Ni", "Zn", "Ni", "Zn", "Ni", "Zn", "Ni", "Zn"], "cartesian_positions_angstrom": [[-2.862, 8.284, -14.67], [-0.32, 9.537, -14.636], [-3.095, 5.836, -14.555], [-5.261, 7.013, -14.574], [1.414, 5.776, -14.571], [-0.948, 4.594, -14.568], [-0.663, 7.081, -14.508], [-2.557, 10.732, -14.491], [-1.278, 2.107, -14.358], [1.16, 3.308, -14.274], [-1.599, 8.877, -12.705], [-3.922, 7.626, -12.555], [-4.268, 5.113, -12.551], [2.693, 6.327, -12.61], [-1.782, 6.334, -12.484], [-2.18, 3.86, -12.536], [0.296, 5.007, -12.456], [0.411, 7.581, -12.199], [-3.567, 10.214, -12.104], [-0.06, 2.365, -12.019], [-3.13, 6.157, -10.565], [-1.849, 10.714, -10.49], [-1.244, 7.627, -10.48], [-1.476, 1.585, -10.342], [-1.202, 4.616, -10.337], [-4.857, 7.787, -10.328], [1.425, 4.602, -10.268], [-1.539, 9.203, -9.365], [-4.712, 6.137, -9.312], [-1.494, 6.166, -9.258], [1.55, 6.183, -9.229], [-1.52, 3.102, -9.223], [1.514, 3.075, -9.166], [-3.092, 3.105, -8.216], [-3.06, 9.208, -8.197], [-3.096, 6.154, -8.174], [3.064, 6.146, -8.153], [0.018, 6.181, -8.148], [-0.012, 3.078, -8.103], [-3.091, 4.623, -7.099], [-3.081, 7.685, -7.093], [-3.065, 10.755, -7.086], [-0.008, 7.725, -7.087], [-0.001, 4.637, -7.058], [-0.005, 1.524, -7.051], [-1.54, 7.699, -5.996], [-1.546, 4.627, -5.991], [-1.541, 10.774, -5.992], [1.548, 4.614, -5.988], [-4.618, 7.692, -5.985], [1.53, 7.7, -5.984], [-1.543, 3.085, -4.9], [-1.543, 6.162, -4.9], [-1.54, 9.236, -4.902], [-4.615, 6.154, -4.897], [1.542, 3.076, -4.898], [1.538, 6.157, -4.898], [3.079, 6.157, -3.81], [0.0, 3.079, -3.81], [0.0, 6.157, -3.81], [0.0, 9.236, -3.81], [-3.079, 6.157, -3.81], [-3.079, 9.236, -3.81], [0.0, 1.539, -2.721], [0.0, 4.618, -2.721], [0.0, 7.696, -2.721], [-3.079, 4.618, -2.721], [-3.079, 7.696, -2.721], [-3.079, 10.775, -2.721], [-1.539, 10.775, -1.633], [-4.618, 7.696, -1.633], [1.539, 4.618, -1.633], [1.539, 7.696, -1.633], [-1.539, 4.618, -1.633], [-1.539, 7.696, -1.633], [-4.618, 6.157, -0.544], [1.539, 3.079, -0.544], [1.539, 6.157, -0.544], [-1.539, 3.079, -0.544], [-1.539, 6.157, -0.544], [-1.539, 9.236, -0.544], [0.0, 9.236, 0.544], [-3.079, 6.157, 0.544], [-3.079, 9.236, 0.544], [3.079, 6.157, 0.544], [0.0, 3.079, 0.544], [0.0, 6.157, 0.544], [-3.079, 4.618, 1.633], [-3.079, 7.696, 1.633], [-3.079, 10.775, 1.633], [0.0, 1.539, 1.633], [0.0, 4.618, 1.633], [0.0, 7.696, 1.633], [1.539, 7.696, 2.721], [-1.539, 4.618, 2.721], [-1.539, 7.696, 2.721], [-1.539, 10.775, 2.721], [-4.618, 7.696, 2.721], [1.539, 4.618, 2.721], [-1.539, 3.079, 3.81], [-1.539, 6.157, 3.81], [-1.539, 9.236, 3.81], [-4.618, 6.157, 3.81], [1.539, 3.079, 3.81], [1.539, 6.157, 3.81], [3.078, 6.164, 4.897], [0.002, 3.077, 4.903], [-0.0, 6.158, 4.899], [-0.004, 9.235, 4.903], [-3.078, 6.152, 4.896], [-3.076, 9.233, 4.897], [-3.079, 10.782, 5.972], [-3.068, 7.686, 5.979], [0.011, 4.619, 5.985], [-0.01, 7.694, 5.992], [-3.081, 4.618, 5.994], [-0.008, 1.54, 6.001], [-4.598, 7.693, 7.064], [-1.56, 10.784, 7.074], [-1.526, 4.614, 7.067], [1.557, 4.636, 7.072], [1.514, 7.697, 7.092], [-1.544, 7.673, 7.091], [-4.586, 9.246, 8.122], [-1.577, 9.22, 8.153], [-4.618, 6.168, 8.165], [-1.552, 3.086, 8.169], [-1.515, 6.127, 8.181], [1.533, 6.166, 8.19], [0.033, 3.025, 9.209], [-3.121, 3.297, 9.217], [-3.069, 5.867, 9.245], [0.004, 0.298, 9.25], [-3.095, 9.249, 9.261], [0.004, 6.014, 9.336], [0.286, 1.757, 11.046], [-3.587, 4.479, 11.082], [0.736, 4.275, 11.313], [-1.03, 8.162, 11.318], [0.96, 6.784, 11.268], [-1.345, 5.72, 11.274], [-3.529, 6.94, 11.354], [-2.893, 11.62, 11.391], [-3.222, 9.3, 11.394], [-1.664, 3.088, 11.473], [-4.656, 6.062, 13.363], [-0.684, 1.081, 13.307], [-2.18, 7.338, 13.393], [-1.843, 9.796, 13.316], [-2.498, 4.843, 13.343], [-4.42, 8.476, 13.319], [2.074, 4.767, 13.393], [-0.368, 3.561, 13.448], [-0.058, 6.028, 13.376], [0.25, 8.505, 13.476], [-3.631, 3.956, 15.412], [-0.858, 7.64, 15.457], [0.682, 1.495, 15.399], [-2.7, 11.349, 15.398], [-1.166, 5.184, 15.421], [-1.461, 2.723, 15.452], [-3.007, 8.892, 15.39], [-3.316, 6.422, 15.407], [1.313, 6.433, 15.409], [1.009, 3.962, 15.436], [-4.424, 5.536, 17.444], [-1.656, 9.22, 17.482], [-0.095, 3.108, 17.444], [-0.387, 0.63, 17.491], [-1.964, 6.763, 17.457], [-2.268, 4.308, 17.462], [-3.78, 10.476, 17.454], [-4.113, 8.002, 17.482], [0.531, 8.011, 17.457], [0.23, 5.561, 17.462], [-5.192, 7.137, 19.625], [-2.442, 10.831, 19.511], [-0.894, 4.721, 19.486], [-1.169, 2.252, 19.47], [-2.782, 8.346, 19.594], [-3.089, 5.906, 19.463], [1.597, 5.927, 19.554], [1.246, 3.468, 19.469], [-3.355, 3.437, 19.519], [-0.584, 7.171, 19.456]]}}, {"contact_face": "(001)", "contact_strains_percent": [2.4, 2.4], "area_angstrom2": 37.9, "formula": "C36Ni25Si40Zn20", "electron_barrier_eV": 0.71, "hole_barrier_eV": 1.51, "interface_energy_J_per_m2": 1.86, "k_mesh": [4, 4, 1], "largest_force_eV_per_angstrom": 0.033, "relaxation_settled": true, "thickest_mixed_layer_angstrom": 0.0, "contact_atoms": 45, "contact_atoms_over_3.6_angstrom_from_the_semiconductors": 31, "structure_from_the_learned_potential": {"lattice_angstrom": [[6.157, 0.0, 0.0], [0.0, 6.157, 0.0], [-1.227, -0.641, 35.45]], "species": ["Ni", "Ni", "Ni", "Ni", "Ni", "Zn", "Zn", "Zn", "Zn", "Zn", "Ni", "Ni", "Ni", "Ni", "Ni", "Si", "Si", "Si", "Si", "C", "C", "C", "C", "Si", "Si", "Si", "Si", "C", "C", "C", "C", "Si", "Si", "Si", "Si", "C", "C", "C", "C", "Si", "Si", "Si", "Si", "C", "C", "C", "C", "Si", "Si", "Si", "Si", "C", "C", "C", "C", "Si", "Si", "Si", "Si", "C", "C", "C", "C", "Si", "Si", "Si", "Si", "C", "C", "C", "C", "Si", "Si", "Si", "Si", "C", "C", "C", "C", "Si", "Si", "Si", "Si", "C", "C", "C", "C", "Si", "Si", "Si", "Si", "Ni", "Ni", "Ni", "Ni", "Ni", "Zn", "Zn", "Zn", "Zn", "Zn", "Ni", "Ni", "Ni", "Ni", "Ni", "Zn", "Zn", "Zn", "Zn", "Zn", "Ni", "Ni", "Ni", "Ni", "Ni", "Zn", "Zn", "Zn", "Zn", "Zn"], "cartesian_positions_angstrom": [[3.31, 2.469, -15.242], [5.925, 3.716, -15.238], [2.186, 4.891, -15.202], [4.617, 0.015, -15.197], [0.892, 1.299, -15.2], [4.132, 4.244, -13.749], [5.097, 1.943, -13.746], [0.396, 5.6, -13.688], [2.682, 0.589, -13.687], [1.542, 3.094, -13.613], [4.619, 0.011, -12.298], [0.509, 1.402, -12.102], [2.57, 4.786, -12.098], [6.084, 4.038, -11.963], [3.147, 2.143, -11.954], [4.471, 4.65, -10.474], [4.765, 1.522, -10.472], [1.419, 4.589, -10.303], [1.654, 1.573, -10.302], [4.617, 3.086, -9.324], [4.617, 0.006, -9.289], [1.539, 6.16, -9.243], [1.539, 3.082, -9.189], [3.095, 6.16, -8.177], [6.14, 0.006, -8.177], [3.103, 3.079, -8.168], [6.132, 3.086, -8.168], [3.097, 4.621, -7.084], [6.138, 1.544, -7.084], [3.083, 1.538, -7.081], [6.151, 4.627, -7.082], [1.534, 1.542, -5.999], [1.543, 4.62, -5.999], [4.622, 4.622, -5.982], [4.614, 1.539, -5.982], [1.539, 0.002, -4.906], [1.539, 3.081, -4.905], [4.617, 0.002, -4.893], [4.617, 3.08, -4.896], [3.079, 3.079, -3.81], [3.079, 0.0, -3.81], [6.157, 3.079, -3.81], [6.157, 0.0, -3.81], [3.079, 4.618, -2.721], [3.079, 1.539, -2.721], [6.157, 4.618, -2.721], [6.157, 1.539, -2.721], [4.618, 1.539, -1.633], [4.618, 4.618, -1.633], [1.539, 1.539, -1.633], [1.539, 4.618, -1.633], [4.618, 3.079, -0.544], [4.618, 0.0, -0.544], [1.539, 3.079, -0.544], [1.539, 0.0, -0.544], [0.0, 0.0, 0.544], [0.0, 3.079, 0.544], [3.079, 0.0, 0.544], [3.079, 3.079, 0.544], [0.0, 1.539, 1.633], [0.0, 4.618, 1.633], [3.079, 1.539, 1.633], [3.079, 4.618, 1.633], [1.539, 4.618, 2.721], [1.539, 1.539, 2.721], [4.618, 4.618, 2.721], [4.618, 1.539, 2.721], [1.539, 0.0, 3.81], [1.539, 3.079, 3.81], [4.618, 0.0, 3.81], [4.618, 3.079, 3.81], [3.081, 3.071, 4.895], [3.079, -0.007, 4.906], [6.155, 3.081, 4.895], [6.158, 0.004, 4.906], [3.083, 1.54, 5.992], [6.152, 4.612, 5.991], [0.001, 1.555, 5.994], [3.079, 4.598, 5.992], [1.537, 4.591, 7.076], [1.543, 1.559, 7.077], [4.62, 1.553, 7.086], [4.617, 4.597, 7.086], [1.54, 6.153, 8.097], [4.618, 6.153, 8.152], [4.618, 3.074, 8.198], [1.538, 3.075, 8.229], [0.033, 6.035, 9.209], [3.048, 0.113, 9.21], [3.102, 3.223, 9.378], [6.134, 2.927, 9.379], [2.481, 1.609, 10.862], [0.594, 4.539, 10.864], [3.218, 5.111, 11.002], [6.005, 1.028, 11.003], [4.615, 3.072, 11.205], [1.538, 6.152, 12.517], [5.188, 5.011, 12.585], [4.041, 1.136, 12.587], [0.389, 2.591, 12.651], [2.688, 3.553, 12.656], [4.62, 3.073, 14.099], [5.899, 0.64, 14.102], [3.336, 5.503, 14.103], [0.914, 4.379, 14.143], [2.162, 1.763, 14.146], [0.313, 2.475, 15.645], [4.02, 1.211, 15.636], [1.54, 6.149, 15.692], [5.216, 4.933, 15.636], [2.768, 3.669, 15.644], [4.618, 3.076, 17.168], [2.165, 1.833, 17.176], [5.84, 0.61, 17.177], [3.392, 5.526, 17.185], [0.927, 4.303, 17.178], [0.311, 2.455, 18.661], [3.987, 1.227, 18.709], [1.528, 6.131, 18.717], [5.249, 4.934, 18.718], [2.793, 3.681, 18.709]]}, "structure_relaxed_in_r2scan": {"lattice_angstrom": [[6.157, 0.0, 0.0], [0.0, 6.157, 0.0], [-1.226, -0.627, 35.572]], "species": ["Ni", "Ni", "Ni", "Ni", "Ni", "Zn", "Zn", "Zn", "Zn", "Zn", "Ni", "Ni", "Ni", "Ni", "Ni", "Si", "Si", "Si", "Si", "C", "C", "C", "C", "Si", "Si", "Si", "Si", "C", "C", "C", "C", "Si", "Si", "Si", "Si", "C", "C", "C", "C", "Si", "Si", "Si", "Si", "C", "C", "C", "C", "Si", "Si", "Si", "Si", "C", "C", "C", "C", "Si", "Si", "Si", "Si", "C", "C", "C", "C", "Si", "Si", "Si", "Si", "C", "C", "C", "C", "Si", "Si", "Si", "Si", "C", "C", "C", "C", "Si", "Si", "Si", "Si", "C", "C", "C", "C", "Si", "Si", "Si", "Si", "Ni", "Ni", "Ni", "Ni", "Ni", "Zn", "Zn", "Zn", "Zn", "Zn", "Ni", "Ni", "Ni", "Ni", "Ni", "Zn", "Zn", "Zn", "Zn", "Zn", "Ni", "Ni", "Ni", "Ni", "Ni", "Zn", "Zn", "Zn", "Zn", "Zn"], "cartesian_positions_angstrom": [[3.306, 2.473, -15.262], [5.924, 3.705, -15.261], [2.181, 4.891, -15.222], [4.612, 0.015, -15.229], [0.899, 1.279, -15.218], [4.144, 4.25, -13.766], [5.094, 1.932, -13.764], [0.379, 5.598, -13.708], [2.693, 0.575, -13.703], [1.535, 3.086, -13.633], [4.616, 0.011, -12.28], [0.49, 1.385, -12.104], [2.591, 4.778, -12.102], [6.091, 4.046, -11.974], [3.145, 2.133, -11.974], [4.486, 4.649, -10.454], [4.751, 1.519, -10.454], [1.435, 4.59, -10.303], [1.64, 1.577, -10.303], [4.617, 3.083, -9.316], [4.618, 0.004, -9.281], [1.54, 6.162, -9.254], [1.539, 3.083, -9.194], [3.094, 6.159, -8.177], [6.142, 0.005, -8.177], [3.1, 3.079, -8.168], [6.135, 3.084, -8.168], [3.097, 4.621, -7.084], [6.139, 1.542, -7.084], [3.081, 1.538, -7.082], [6.154, 4.624, -7.082], [1.534, 1.542, -5.999], [1.544, 4.619, -5.999], [4.623, 4.622, -5.985], [4.613, 1.538, -5.985], [1.539, 0.001, -4.906], [1.539, 3.08, -4.905], [4.618, 0.001, -4.895], [4.618, 3.08, -4.899], [3.079, 3.079, -3.81], [3.079, 0.0, -3.81], [6.157, 3.079, -3.81], [6.157, 0.0, -3.81], [3.079, 4.618, -2.721], [3.079, 1.539, -2.721], [6.157, 4.618, -2.721], [6.157, 1.539, -2.721], [4.618, 1.539, -1.633], [4.618, 4.618, -1.633], [1.539, 1.539, -1.633], [1.539, 4.618, -1.633], [4.618, 3.079, -0.544], [4.618, 0.0, -0.544], [1.539, 3.079, -0.544], [1.539, 0.0, -0.544], [0.0, 0.0, 0.544], [0.0, 3.079, 0.544], [3.079, 0.0, 0.544], [3.079, 3.079, 0.544], [0.0, 1.539, 1.633], [0.0, 4.618, 1.633], [3.079, 1.539, 1.633], [3.079, 4.618, 1.633], [1.539, 4.618, 2.721], [1.539, 1.539, 2.721], [4.618, 4.618, 2.721], [4.618, 1.539, 2.721], [1.539, 0.0, 3.81], [1.539, 3.079, 3.81], [4.618, 0.0, 3.81], [4.618, 3.079, 3.81], [3.081, 3.073, 4.894], [3.078, -0.006, 4.904], [6.154, 3.082, 4.894], [6.158, 0.005, 4.904], [3.082, 1.54, 5.987], [6.154, 4.615, 5.987], [-0.0, 1.555, 5.99], [3.078, 4.6, 5.989], [1.536, 4.594, 7.072], [1.542, 1.558, 7.072], [4.619, 1.554, 7.081], [4.616, 4.602, 7.08], [1.538, 6.154, 8.097], [4.617, 6.156, 8.155], [4.618, 3.078, 8.183], [1.539, 3.075, 8.219], [0.031, 6.05, 9.203], [3.045, 0.1, 9.201], [3.105, 3.21, 9.356], [6.13, 2.946, 9.356], [2.498, 1.6, 10.871], [0.575, 4.55, 10.869], [3.252, 5.113, 11.003], [5.997, 1.04, 11.005], [4.616, 3.071, 11.181], [1.54, 6.149, 12.522], [5.188, 4.997, 12.601], [4.051, 1.148, 12.597], [0.383, 2.602, 12.652], [2.696, 3.554, 12.651], [4.617, 3.07, 14.112], [5.901, 0.642, 14.101], [3.342, 5.51, 14.098], [0.92, 4.378, 14.15], [2.158, 1.772, 14.146], [0.31, 2.471, 15.672], [4.02, 1.212, 15.657], [1.547, 6.155, 15.712], [5.216, 4.931, 15.656], [2.769, 3.683, 15.666], [4.613, 3.08, 17.21], [2.171, 1.848, 17.22], [5.837, 0.603, 17.219], [3.398, 5.534, 17.231], [0.924, 4.309, 17.221], [0.305, 2.454, 18.732], [3.993, 1.234, 18.781], [1.533, 6.143, 18.781], [5.247, 4.932, 18.788], [2.792, 3.693, 18.781]]}}], "notes_on_the_results": {"notes": ["the search could add or remove atoms at the chemical potentials given, as if from a reservoir, and the interface energy includes what that gained; had the two crystals been their only source, with pure elements left over, the same cells would give 2.23 J/m², or less if those elements reacted in turn"]}, "run_times": ["structure search with the learned potential PET-MAD, 3 runs (121 to 190 atoms): 557 to 823 s each on 16 vCPUs (AMD EPYC).", "r²SCAN relaxation in our DFT code, 2 runs (121 to 185 atoms): 122 to 252 s each on 16 vCPUs (Intel Xeon).", "r²SCAN single point in our DFT code (185 atoms): 1,776 s on 16 vCPUs (Intel Xeon).", "r²SCAN single point in our DFT code (121 atoms): 74 s on 16 vCPUs (Intel Xeon)."]}